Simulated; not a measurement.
{"fragment": "CHCHCCHCHCHC", "formula": "C7H5", "face": "Rh(100)", "about": "Part of a network of reactions for the thermal atomic layer deposition of Rh on itself. The slab was cut from the crystal at rev-vdW-DF2's lattice (a = 3.811 Å), and is 7.6 Å thick, with its lowest 60% of atoms held. In rev-vdW-DF2 its surface energy is 14% above that of the lowest face that was tried, (111). In rev-vdW-DF2's tests of this slab with Cl, CO and an adatom, a finer k-mesh than the energies' moved an energy of adsorption by up to 0.01 eV (0.6%), a wider cell (where the site was the same) by 0.007 eV (0.4%), and more held layers by 0.02 eV (1.1%), where the percentages are of those energies' mean size.", "method": "Plane-wave PAW DFT. rev-vdW-DF2 made the structures and vibrations, from starts that learned potentials proposed, and r²SCAN+rVV10, optB88-vdW and RPBE are single points on those structures. optB88-vdW is close kin to rev-vdW-DF2, so their agreement shows little, and RPBE has no dispersion, so it binds large fragments too weakly. A star marks what is adsorbed. Each fragment is alone in its cell on a clean face, where a film that grows is crowded and rough. Energies are electronic, with no zero-point energy unless they say so. The slab is Rh80, with its lowest 48 atoms held, in a cell of 1.16 nm² by 25 Å, with a dipole correction. Its k-mesh is 2×2 shifted for structures and 3×3 for energies, which are extrapolated from a Gaussian smearing of 0.2 eV. Each energy had a search for lower electronic states. rev-vdW-DF2's also tested for a magnet, and the other methods have spin only where it found one. Free molecules and solids were relaxed in rev-vdW-DF2 too, in cells and meshes of their own, and each method has one cutoff for them and the slab. Atoms count as bonded within 1.22 times the sum of their covalent radii plus 0.1 Å, and hollows of different stacking aren't told apart. Wavenumbers are with the slab held still, so by the reduced mass the stretch of a bond to one of its atoms is too low, by up to about half where that atom is much the lighter.", "search": "The learned potential PET-MAD relaxed 112 starts, which were made by docking it at random sites. It then tried 96 changes to the lowest. Another learned potential relaxed 144 more starts. DFT relaxed 5 of the proposed structures.", "known_errors": ["Against 9 binding energies of H, O and small molecules on Ru, Rh and Ir, derived from measurements, the mean absolute error was 0.33 eV (29% of the mean size) in rev-vdW-DF2, 0.49 (43%) in r²SCAN+rVV10, 0.33 (29%) in optB88-vdW and 0.29 (25%) in RPBE. In rev-vdW-DF2, all of them were too strong. RPBE's error is mostly that of NH₃ and two alkanes, which it binds too weakly or not at all. In rev-vdW-DF2, 7 differences between them of over 0.2 eV (0.61 on average) were 25% off, and 100% had the right sign. So rev-vdW-DF2 missed our pass mark (0.2 eV and 25%, with differences under 50% off and 85% right in sign). Trends between faces are barely tested. No measured case had a halogen, a precursor or a large ligand, or was on Mo or a compound.", "A random 75 early fragments were searched again, about three times as hard and from another seed. In rev-vdW-DF2 that found a state over 0.1 eV lower (3% of a mean formation energy) in 6 of them, by at most 0.8 eV. The larger ones among them had had about 50 to 65 starts on PET-MAD, where later ones have 112."], "first_starts_that_became_something_else_on_PET-MAD": {"CHCCCHCHCHC* + H*": 4, "cyclo[CCHCHCH(C)CHCH]*": 2, "CCHCHCHCCHC* + H*": 2, "cyclo[CCH(CH)CCHCHCH]*": 2, "others": 11}, "formation_energy_eV": {"reaction": "7 CH4(g) → CHCHCCHCHCHC* + 11.5 H2(g)", "rev-vdW-DF2": 5.71, "r²SCAN+rVV10": 6.28, "optB88-vdW": 5.92, "RPBE": 8.4, "range": "2.69 eV, 41% of their mean size (0.57 eV without RPBE)", "signs": "agree"}, "in_rev-vdW-DF2": {"bonded": "C to 4 Rh; C to 1 Rh (×4); C to 2 Rh (×2)", "bonds_to_the_slab_Å": {"C1–Rh(s)": [2.03, 2.06, 2.2, 2.25], "C2–Rh(s)": [2.18], "C4–Rh(s)": [2.21], "C6–Rh(s)": [2.4], "C8–Rh(s)": [2.01, 2.06], "C9–Rh(s)": [2.36], "C11–Rh(s)": [2.05, 2.06]}, "own_bonds_Å": {"C1–C2": 1.43, "C2–C4": 1.45, "C4–C6": 1.45, "C6–C8": 1.46, "C8–C9": 1.43, "C9–C11": 1.45}, "bader_charge_e": -0.8, "bader_charges_e": {"C1": -0.39, "C2": -0.06, "C4": -0.07, "C6": -0.07, "C8": -0.19, "C9": -0.06, "C11": -0.22}, "work_function_eV": {"clean": 5.37, "with_it": 4.59}, "d_band_centre_of_the_bonded_atoms_when_clean_eV": -1.69, "largest_move_of_a_slab_atom_Å": 0.18, "wavenumbers_cm-1": "118 188 240 248 303 322 346 401 437 461 467 496 544 573 694 721 771 818 849 892 931 983 1068 1136 1150 1161 1173 1296 1327 1372 1376 2957 2973 2977 3012 3062", "poses_and_their_eV_above_it_on_the_structures_mesh": [["C to 4 Rh; C to 1 Rh (×4); C to 2 Rh (×2)", 0.0], ["C to 4 Rh; C to 1 Rh (×4); C to 2 Rh (×2)", 0.08], ["C to 4 Rh; C to 2 Rh (×3); C to 1 Rh (×3)", 0.49]], "structure_Å": "C1 0.00 0.00 1.03; C2 -0.45 -0.91 2.04; H3 0.26 -1.53 2.60; C4 -1.86 -1.20 2.23; H5 -2.08 -2.08 2.84; C6 -2.96 -0.29 1.99; H7 -3.83 -0.42 2.66; C8 -2.68 1.05 1.50; C9 -3.23 2.27 2.00; H10 -3.91 2.23 2.86; C11 -2.74 3.57 1.60; H12 -2.79 4.37 2.36; Rh(s) 1.41 -1.43 0.02; Rh(s) 1.35 1.24 0.09; Rh(s) -1.29 -1.54 0.12; Rh(s) -1.28 1.26 0.08; Rh(s) -3.97 -1.37 0.11; Rh(s) -4.10 1.30 0.04; Rh(s) -4.04 4.00 0.05; Rh(s) -1.37 3.92 0.12"}, "run_times": ["a search for a fragment's poses with the learned potential PET-MAD (92 atoms): 1,026 s on 16 vCPUs (AMD EPYC).", "relaxations with a learned potential, and not DFT (92 atoms): 14 s on one shared H100.", "rev-vdW-DF2 relaxation of a slab, 6 runs (80 to 92 atoms): 67 to 194 s each on 16 vCPUs (AMD EPYC, Intel Xeon).", "rev-vdW-DF2 single point on a slab, with a search for lower electronic states, 3 runs (80 to 92 atoms): 36 to 1,012 s each on 16 vCPUs (AMD EPYC, Intel Xeon).", "r²SCAN+rVV10 single point on a slab, with a search for lower electronic states, 2 runs (80 to 92 atoms): 157 to 270 s each on 16 vCPUs (AMD EPYC).", "optB88-vdW single point on a slab, with a search for lower electronic states, 2 runs (80 to 92 atoms): 111 to 129 s each on 16 vCPUs (Intel Xeon).", "RPBE single point on a slab, with a search for lower electronic states, 2 runs (80 to 92 atoms): 52 to 153 s each on 16 vCPUs (AMD EPYC, Intel Xeon).", "rev-vdW-DF2 force constants of an adsorbate by finite differences in the DFT code, 2 runs (92 atoms): 868 to 2,091 s each on 16 vCPUs (Intel Xeon)."]}